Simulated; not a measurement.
{"series": "Crystals of M(C11H16N)2", "what_changes": "the metal M, or the crystal's form", "about": "These values are gathered from the members' own records, and the series may have further members that aren't given here. A pair of members is compared in the methods that have both. The methods disagree on it if two put it in opposite orders, each by more than any stated margin, and it's otherwise too close to tell if one is within that margin. Signs are counted likewise. A percentage is null where the mean size is within the margin. Agreement between methods doesn't show that they're right.", "quantities": [{"quantity": "the static energy of sublimation, in kJ/mol", "methods_and_checks": ["Plane-wave PAW DFT in VASP 6.6.1, at 520 eV, without spin–orbit coupling. rev-vdW-DF2 relaxed the crystal, with its cell and in its starting symmetry unless a mode at Γ proved clearly unstable, and the free molecule. r²SCAN-D4, r²SCAN+rVV10 and, in all but the dearest crystals, PBE0-D4 are single points on those structures. The compound is taken to stay this crystal and to evaporate whole: melting, other crystal forms, the loss of a ligand and decomposition weren't calculated, so a value doesn't show that it can be sublimed. In a check against measurements, rev-vdW-DF2 met our marks for enthalpies and temperatures, but missed our mark for changes between like compounds. They're mostly halides, carbonyls, cyclopentadienyls and β-diketonates, with no amide or alkoxide. Some vibrations, single points and gases' shapes were redone after its first scores. On 69 measured crystals the enthalpy's mean error was 13% in rev-vdW-DF2, 13% in r²SCAN-D4, 19% in r²SCAN+rVV10 and 11% in PBE0-D4, with biases of +8%, +3%, +17% and +3%. Part of that is the measurements', as two of one compound differ by 13% on average, in the 39 that have several. In rev-vdW-DF2 the change between 92 like pairs was off by 14 kJ/mol (81% of its mean size), with the right sign in 40 of the 53 changes of 10 kJ/mol or more. On 29, the kelvins at which a measured pressure is reached were off by 8%, 12%, 8% and 12%, in that order of methods, and the pressures by a mean 1.0, 1.6, 1.0 and 1.7 powers of ten. For the 16 metal-organics, hypothetical packings included, log10 of the calculated pressure over the measured one averaged +1.2, +1.9, +0.1 and +2.4, and 9 M(acac)3's entropies of sublimation were 12 to 20% too high, which r²SCAN+rVV10's high enthalpies offset. Hypothetical packings were off by 24% in 25 enthalpies and 15% in 6 temperatures, in rev-vdW-DF2. The worst temperature, ZrBr4's, was off by -44%."], "members": [{"member": "Fe(C11H16N)2 in P2_12_12, COD 4061578", "rev-vdW-DF2": 136.2, "r²SCAN-D4": 118.8, "r²SCAN+rVV10": 140.7, "PBE0-D4": 110.6}, {"member": "Ru(C11H16N)2 in P2_12_12, hypothetical, packed as its analogue in COD 4061578", "rev-vdW-DF2": 134.3, "r²SCAN-D4": 116.1, "r²SCAN+rVV10": 138.0, "PBE0-D4": 110.3}], "agreement": {"margin": 2.0, "all methods": {"on_each_member's_sign": {"agree": 2, "disagree": 0}, "on_each_pair's_order": {"agree": 0, "disagree": 0, "too_close_to_tell": 1}}, "r²SCAN-D4 against rev-vdW-DF2": {"on_each_member's_sign": {"agree": 2, "disagree": 0}, "on_each_pair's_order": {"agree": 0, "disagree": 0, "too_close_to_tell": 1}, "mean_difference": -17.8, "mean_absolute_difference_as_percent_of_the_mean_size": 13.2, "mean_absolute_difference_in_changes_between_members_as_percent_of_their_mean_size": null}, "r²SCAN+rVV10 against rev-vdW-DF2": {"on_each_member's_sign": {"agree": 2, "disagree": 0}, "on_each_pair's_order": {"agree": 0, "disagree": 0, "too_close_to_tell": 1}, "mean_difference": 4.1, "mean_absolute_difference_as_percent_of_the_mean_size": 3.0, "mean_absolute_difference_in_changes_between_members_as_percent_of_their_mean_size": null}, "PBE0-D4 against rev-vdW-DF2": {"on_each_member's_sign": {"agree": 2, "disagree": 0}, "on_each_pair's_order": {"agree": 0, "disagree": 0, "too_close_to_tell": 1}, "mean_difference": -24.8, "mean_absolute_difference_as_percent_of_the_mean_size": 18.3, "mean_absolute_difference_in_changes_between_members_as_percent_of_their_mean_size": null}}}]}